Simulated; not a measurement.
{"formula": "KBeP3O9", "space_group": "P2_12_12_1", "property": "band gap under pressure", "method": {"name": "r²SCAN, from cells of slightly less and more volume with the shape and atoms relaxed, at 0 K", "program": "dft", "known_error": "In our tests of r²SCAN on nine mostly stiff crystals without moments, the gap's dE/d ln V was on average 1.0 eV from the measured one and its dE/dP 7 meV per GPa, though a soft crystal's error per GPa can be many times that."}, "notes": ["The remaining notes are on the crystal's structure and ground state.", "The gap in r²SCAN is typically 20 to 30% too narrow, by our tests."], "structure": {"cell": {"a": 7.864, "b": 8.609, "c": 11.447}, "sites": [["K", "4a", 0.0021, 0.202, 0.0693], ["Be", "4a", 0.1803, 0.2921, 0.3726], ["P", "4a", 0.1809, 0.5043, 0.703], ["P", "4a", 0.1901, 0.9962, 0.7992], ["P", "4a", 0.1916, 0.7946, 0.1178], ["O", "4a", 0.0032, 0.9233, 0.8006], ["O", "4a", 0.0144, 0.8566, 0.1263], ["O", "4a", 0.1859, 0.0787, 0.6724], ["O", "4a", 0.1909, 0.1398, 0.2883], ["O", "4a", 0.2027, 0.6505, 0.2037], ["O", "4a", 0.2038, 0.57, 0.8231], ["O", "4a", 0.2143, 0.6005, 0.5992], ["O", "4a", 0.2171, 0.1112, 0.8928], ["O", "4a", 0.2398, 0.2454, 0.5016]], "relaxed_in": "r²SCAN", "starting_structure": "a measured one from the Crystallography Open Database"}, "values": {"gap_slope_with_pressure_meV_per_GPa": 71.4, "gap_slope_with_log_volume_eV": -2.58, "least_direct_gap_slope_with_log_volume_eV": -2.58, "hydrostatic_bulk_modulus_GPa": 36.2}, "ground_state": {"method": "r²SCAN", "program": "dft", "energy_above_hull_meV_per_atom": 0, "band_gap_eV": 6.43, "magnetic_order": "none"}, "notes_on_the_results": {"notes": ["With 2% less and more volume (steps of 0.02 in ln V), and the shape and atoms relaxed, the pressure changes by +0.75 and −0.70 GPa, which is a bulk modulus of 36.2 GPa. Each 1% of volume changes a by 0.32%, b by 0.37% and c by 0.32%.", "The r²SCAN gap changes by +51 meV when squeezed and by −52 meV when stretched, so dE/d ln V is −2.58 eV and dE/dP is 71.4 meV per GPa.", "The gap stays direct, so the least direct gap has nearly the same slope."]}, "run_times": {"this_property": ["r²SCAN relaxation in a fixed cell, 6 runs (56 atoms, 72 k-points): from 73 s (2 steps) to 2.7 min (8 steps) on 16 vCPUs (Intel Xeon), summing to 12 min.", "r²SCAN single point with band energies, 3 runs (56 atoms, 18 k-points, bands at 19 k-points): 19 to 33 s each on 16 vCPUs, summing to 71 s.", "Together these used 3.5 vCPU-hours."]}}